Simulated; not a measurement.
{"series": "Ions by the loss of NH2 from Hf(NH2)X3, in the gas", "what_changes": "the ligand X", "about": "These values are gathered from the members' own records, and the series may have further members that aren't given here. A pair of members is compared in the methods that have both. The methods disagree on it if two put it in opposite orders, each by more than any stated margin, and it's otherwise too close to tell if one is within that margin. Signs are counted likewise. A percentage is null where the mean size is within the margin. Agreement between methods doesn't show that they're right.", "quantities": [{"quantity": "the threshold at 0 K of dissociative attachment, with the electron on what is lost, in eV", "methods_and_checks": ["A threshold is the least energy that an electron has to bring for the parts at rest, with no barrier or resonance calculated, and a negative one means that the step gives out energy. Single points in PySCF, in a triple-zeta basis with diffuse functions (quadruple zeta for CCSD(T)), on ωB97X-D3(BJ) structures, with a shared spin–orbit shift and, unless the value is vertical, zero-point energy. A member may never have been made. Each ion has the lowest form that any start reached. Other isomers weren't searched for, and may lie lower. Thresholds of attachment aren't checked against measurements."], "members": [{"member": "e⁻ + HfF3(NH2) → HfF3 + NH2⁻ (X = F)", "ωB97M-V": 4.0, "PBE0-D3(BJ)": 3.97, "r²SCAN-D4": 3.93, "B2GP-PLYP-D3(BJ)": 3.99, "CCSD(T)": 3.9}, {"member": "e⁻ + HfCl3(NH2) → HfCl3 + NH2⁻ (X = Cl)", "ωB97M-V": 3.99, "PBE0-D3(BJ)": 4.0, "r²SCAN-D4": 3.96, "B2GP-PLYP-D3(BJ)": 4.02, "CCSD(T)": 3.9}, {"member": "e⁻ + Hf(NH2)(NMe2)3 → Hf(NMe2)3 + NH2⁻ (X = NMe2, dimethylamido)", "ωB97M-V": 4.01, "PBE0-D3(BJ)": 3.93, "r²SCAN-D4": 3.87, "B2GP-PLYP-D3(BJ)": 3.98}], "agreement": {"margin": 0.05, "all methods": {"on_each_member's_sign": {"agree": 3, "disagree": 0}, "on_each_pair's_order": {"agree": 0, "disagree": 0, "too_close_to_tell": 3}}, "PBE0-D3(BJ) against ωB97M-V": {"on_each_member's_sign": {"agree": 3, "disagree": 0}, "on_each_pair's_order": {"agree": 0, "disagree": 0, "too_close_to_tell": 3}, "mean_difference": -0.0333, "mean_absolute_difference_as_percent_of_the_mean_size": 1.0, "mean_absolute_difference_in_changes_between_members_as_percent_of_their_mean_size": null}, "r²SCAN-D4 against ωB97M-V": {"on_each_member's_sign": {"agree": 3, "disagree": 0}, "on_each_pair's_order": {"agree": 0, "disagree": 0, "too_close_to_tell": 3}, "mean_difference": -0.08, "mean_absolute_difference_as_percent_of_the_mean_size": 2.0, "mean_absolute_difference_in_changes_between_members_as_percent_of_their_mean_size": null}, "B2GP-PLYP-D3(BJ) against ωB97M-V": {"on_each_member's_sign": {"agree": 3, "disagree": 0}, "on_each_pair's_order": {"agree": 0, "disagree": 0, "too_close_to_tell": 3}, "mean_difference": -0.00333, "mean_absolute_difference_as_percent_of_the_mean_size": 0.6, "mean_absolute_difference_in_changes_between_members_as_percent_of_their_mean_size": null}, "CCSD(T) against ωB97M-V": {"on_each_member's_sign": {"agree": 2, "disagree": 0}, "on_each_pair's_order": {"agree": 0, "disagree": 0, "too_close_to_tell": 1}, "mean_difference": -0.095, "mean_absolute_difference_as_percent_of_the_mean_size": 2.4, "mean_absolute_difference_in_changes_between_members_as_percent_of_their_mean_size": null}}}, {"quantity": "the threshold at 0 K of dissociative ionisation, in eV", "methods_and_checks": ["A threshold is the least energy that an electron has to bring for the parts at rest, with no barrier or resonance calculated, and a negative one means that the step gives out energy. Single points in PySCF, in a triple-zeta basis with diffuse functions (quadruple zeta for CCSD(T)), on ωB97X-D3(BJ) structures, with a shared spin–orbit shift and, unless the value is vertical, zero-point energy. A member may never have been made. Each ion has the lowest form that any start reached. Other isomers weren't searched for, and may lie lower. The check that follows covers only the members that are marked as within it. On 16 measured thresholds of dissociative ionisation (of halomethanes, three hydrides and three carbonyls), ωB97M-V is off by a mean of 0.25 eV (2.1%), which passes the limit of 3% that was set beforehand, as do its trends."], "members": [{"member": "e⁻ + HfF3(NH2) → HfF3⁺ + NH2 + 2 e⁻ (X = F)", "ωB97M-V": 12.67, "PBE0-D3(BJ)": 12.56, "r²SCAN-D4": 12.51, "B2GP-PLYP-D3(BJ)": 12.68, "CCSD(T)": 12.65}, {"member": "e⁻ + HfCl3(NH2) → HfCl3⁺ + NH2 + 2 e⁻ (X = Cl)", "ωB97M-V": 12.44, "PBE0-D3(BJ)": 12.3, "r²SCAN-D4": 12.27, "B2GP-PLYP-D3(BJ)": 12.42, "CCSD(T)": 12.43}, {"member": "e⁻ + Hf(NH2)(NMe2)3 → Hf(NMe2)3⁺ + NH2 + 2 e⁻ (X = NMe2, dimethylamido)", "ωB97M-V": 9.92, "PBE0-D3(BJ)": 9.71, "r²SCAN-D4": 9.65, "B2GP-PLYP-D3(BJ)": 9.8}], "agreement": {"margin": 0.05, "all methods": {"on_each_member's_sign": {"agree": 3, "disagree": 0}, "on_each_pair's_order": {"agree": 3, "disagree": 0}}, "PBE0-D3(BJ) against ωB97M-V": {"on_each_member's_sign": {"agree": 3, "disagree": 0}, "on_each_pair's_order": {"agree": 3, "disagree": 0}, "mean_difference": -0.153, "mean_absolute_difference_as_percent_of_the_mean_size": 1.3, "mean_absolute_difference_in_changes_between_members_as_percent_of_their_mean_size": 3.6}, "r²SCAN-D4 against ωB97M-V": {"on_each_member's_sign": {"agree": 3, "disagree": 0}, "on_each_pair's_order": {"agree": 3, "disagree": 0}, "mean_difference": -0.2, "mean_absolute_difference_as_percent_of_the_mean_size": 1.7, "mean_absolute_difference_in_changes_between_members_as_percent_of_their_mean_size": 4.0}, "B2GP-PLYP-D3(BJ) against ωB97M-V": {"on_each_member's_sign": {"agree": 3, "disagree": 0}, "on_each_pair's_order": {"agree": 3, "disagree": 0}, "mean_difference": -0.0433, "mean_absolute_difference_as_percent_of_the_mean_size": 0.4, "mean_absolute_difference_in_changes_between_members_as_percent_of_their_mean_size": 4.7}, "CCSD(T) against ωB97M-V": {"on_each_member's_sign": {"agree": 2, "disagree": 0}, "on_each_pair's_order": {"agree": 1, "disagree": 0}, "mean_difference": -0.015, "mean_absolute_difference_as_percent_of_the_mean_size": 0.1, "mean_absolute_difference_in_changes_between_members_as_percent_of_their_mean_size": 4.3}}}, {"quantity": "the threshold at 0 K of dissociative attachment, with the electron on what remains, in eV", "methods_and_checks": ["A threshold is the least energy that an electron has to bring for the parts at rest, with no barrier or resonance calculated, and a negative one means that the step gives out energy. Single points in PySCF, in a triple-zeta basis with diffuse functions (quadruple zeta for CCSD(T)), on ωB97X-D3(BJ) structures, with a shared spin–orbit shift and, unless the value is vertical, zero-point energy. A member may never have been made. Each ion has the lowest form that any start reached. Other isomers weren't searched for, and may lie lower. Thresholds of attachment aren't checked against measurements."], "members": [{"member": "e⁻ + HfF3(NH2) → HfF3⁻ + NH2 (X = F)", "ωB97M-V": 3.43, "PBE0-D3(BJ)": 3.39, "r²SCAN-D4": 3.44, "B2GP-PLYP-D3(BJ)": 3.4, "CCSD(T)": 3.29}, {"member": "e⁻ + HfCl3(NH2) → HfCl3⁻ + NH2 (X = Cl)", "ωB97M-V": 3.33, "PBE0-D3(BJ)": 3.35, "r²SCAN-D4": 3.39, "B2GP-PLYP-D3(BJ)": 3.33, "CCSD(T)": 3.18}, {"member": "e⁻ + Hf(NH2)(NMe2)3 → Hf(NMe2)3⁻ + NH2 (X = NMe2, dimethylamido)", "ωB97M-V": 4.57, "PBE0-D3(BJ)": 4.37, "r²SCAN-D4": 4.32, "B2GP-PLYP-D3(BJ)": 4.42}], "agreement": {"margin": 0.05, "all methods": {"on_each_member's_sign": {"agree": 3, "disagree": 0}, "on_each_pair's_order": {"agree": 2, "disagree": 0, "too_close_to_tell": 1}}, "PBE0-D3(BJ) against ωB97M-V": {"on_each_member's_sign": {"agree": 3, "disagree": 0}, "on_each_pair's_order": {"agree": 2, "disagree": 0, "too_close_to_tell": 1}, "mean_difference": -0.0733, "mean_absolute_difference_as_percent_of_the_mean_size": 2.3, "mean_absolute_difference_in_changes_between_members_as_percent_of_their_mean_size": 17.7}, "r²SCAN-D4 against ωB97M-V": {"on_each_member's_sign": {"agree": 3, "disagree": 0}, "on_each_pair's_order": {"agree": 2, "disagree": 0, "too_close_to_tell": 1}, "mean_difference": -0.06, "mean_absolute_difference_as_percent_of_the_mean_size": 2.8, "mean_absolute_difference_in_changes_between_members_as_percent_of_their_mean_size": 25.0}, "B2GP-PLYP-D3(BJ) against ωB97M-V": {"on_each_member's_sign": {"agree": 3, "disagree": 0}, "on_each_pair's_order": {"agree": 3, "disagree": 0}, "mean_difference": -0.06, "mean_absolute_difference_as_percent_of_the_mean_size": 1.6, "mean_absolute_difference_in_changes_between_members_as_percent_of_their_mean_size": 12.1}, "CCSD(T) against ωB97M-V": {"on_each_member's_sign": {"agree": 2, "disagree": 0}, "on_each_pair's_order": {"agree": 1, "disagree": 0}, "mean_difference": -0.145, "mean_absolute_difference_as_percent_of_the_mean_size": 4.3, "mean_absolute_difference_in_changes_between_members_as_percent_of_their_mean_size": 10.0}}}]}